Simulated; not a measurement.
{"formula": "YAlO3", "space_group": "Pmc2_1", "property": "second-order optical susceptibility", "method": {"name": "r²SCAN perturbation theory to third order, for the electrons at low frequency with the ions held", "program": "The DFT code for the response for the crystal's structure, with our own scripts for the figures over directions", "known_error": "In our tests on 17 crystals with gaps over 1.5 eV in r²SCAN, a main entry was typically 15% from the one measured with infrared light and at worst 3 times it, in NaNO₂, and small entries were far rougher."}, "notes": ["The response has local fields but no excitons, and keeps r²SCAN's own gap, which is about 5.0 eV on its k-mesh, though a mesh can miss the band edges.", "d is half of χ⁽²⁾, in Voigt's notation with x, y and z along a, b and c. Symmetry, and Kleinman's at low frequency, gives the entries that aren't listed, and all change sign in the inverted crystal.", "A powder's d is Kurtz and Perry's root mean square over orientations, which ignores phase matching. The largest d is a size, without its sign.", "Miller's ratio is the powder's d over the cube of the mean linear susceptibility.", "The remaining notes are on the crystal's structure and ground state.", "The gap in r²SCAN is typically 20 to 30% too narrow, by our tests."], "caution": "The crystal's structure or ground state is in some doubt; see the notes after the results.", "structure": {"cell": {"a": 3.47, "b": 5.696, "c": 5.535}, "sites": [["Y", "2a", 0, 0.1615, 0], ["Al", "2b", 0.5, 0.3126, 0.4565], ["O", "2a", 0, 0.2378, 0.4056], ["O", "2b", 0.5, 0.0852, 0.7089], ["O", "2b", 0.5, 0.4131, 0.1129]], "relaxed_in": "r²SCAN", "starting_structure": "a calculated one from the Alexandria database"}, "values": {"powder_d_pm_per_V": 0.46, "largest_d_with_pump_and_harmonic_polarised_alike_pm_per_V": 0.83, "light_polarised_for_that_d": "along c", "d_pm_per_V": {"d33": 0.83, "d31": -0.59, "d32": -0.01}, "refractive_indices_for_light_polarised": {"along a": 1.95, "along b": 1.904, "along c": 1.934}, "miller_ratio_pm_per_V": 0.023}, "measured": ["Measured on YAlO3 (Pnma): refractive index 1.938 (at 589 nm).", "Measured on YAlO3 (Pnma): refractive index 1.95 (single crystal, at 370 nm, Ce-activated).", "Measured on YAlO3 (perovskite): refractive index 1.94 (emission peak 347 nm)."], "ground_state": {"method": "r²SCAN", "program": "dft", "energy_above_hull_meV_per_atom": 79, "magnetic_order": "none"}, "notes_on_the_results": {"notes": ["The structure was relaxed with older ones.", "The remaining notes are on the crystal's structure and ground state.", "The crystal lies 79 meV per atom above another structure of this formula, one from the Materials Project in space group Pnma."]}, "run_times": {"this_property": ["r²SCAN DFPT Raman tensors and χ⁽²⁾ with their ground state (10 atoms, 45 k-points, further k-points of its own for the field's response): 32 s on 16 vCPUs (Intel Xeon)."]}}